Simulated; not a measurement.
{"formula": "Ir2ZnIn2", "space_group": "C2/c", "property": "Mössbauer parameters", "of": {"nucleus": "193Ir"}, "method": {"name": "r²SCAN", "program": "dft", "known_error": "These runs use's own PAW data, which differ from the ground state's."}, "notes": ["Spin–orbit coupling is left out, which can move the gradients at and beside Ir and In. In our tests it moved some heavy elements' by next to nothing, and Bi's in Bi₂Se₃ by over half."], "caution": "The crystal's structure or ground state is in some doubt; see the notes after the results.", "values": {"sites": {"Ir": {"isomer_shift_mm_per_s": -0.02, "quadrupole_splitting_mm_per_s": -5.03, "Vzz_1e21_V_per_m2": -32.6, "asymmetry": 0.09, "Vzz_axis": "towards a neighbouring Ir"}}}, "structure": {"cell": {"a": 9.862, "b": 5.17, "c": 7.384, "beta": 107.43}, "sites": [["Ir", "8f", 0.1312, 0.1554, 0.0118], ["Zn", "4e", 0, 0.1555, 0.25], ["In", "8f", 0.1466, 0.346, 0.65]], "relaxed_in": "r²SCAN", "starting_structure": "a calculated one from the Alexandria database"}, "ground_state": {"method": "r²SCAN", "program": "dft", "energy_above_hull_meV_per_atom": 104, "magnetic_order": "none"}, "notes_on_the_results": {"notes": ["The parameters are for atoms at rest. Velocities are for the γ ray of 73 keV. The splitting has the sign of eQVzz, for the ground level's tabulated quadrupole moment Q of +751 mb (Stone, IAEA, INDC(NDS)-0833, 2021).", "By Löwdin's projections in the DFT code, Ir's d orbitals hold 8.29 electrons, and dxy + dx²−y² − (dxz + dyz)/2 − dz² is +0.13, with z along the axis of Vzz. These counts move charge from anions to cations, so they compare only between sites with like neighbours, and to about 0.03 electron. A positive imbalance makes Vzz more positive, but uneven p orbitals, which aren't counted, often outweigh it.", "The isomer shift is against Ir metal, from the density at the nucleus by a straight line that is fitted to the measured shifts of 7 sites. So few sites make the known error itself unsure, and five of them are complex ions, which we calculated in salts of our own choice.", "The remaining notes are on the crystal's structure and ground state.", "The crystal lies 104 meV per atom above another structure of this formula, one from Alexandria in space group Immm."]}, "run_times": {"this_property": ["r²SCAN single point with electric field gradients (10 atoms, 2,400 k-points): 81 s on 16 vCPUs (Intel Xeon).", "r²SCAN single point with electric field gradients on a coarser k-mesh as a check (10 atoms, 1,152 k-points): 1.9 min on 4 vCPUs (Intel Xeon).", "r²SCAN single point (10 atoms, 480 k-points): 9 s on 16 vCPUs (AMD EPYC).", "Together these used 32 vCPU-minutes."]}}